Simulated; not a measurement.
{"formula": "Rb2PH", "space_group": "Pnma", "property": "spin–orbit splittings at the band edges", "method": {"name": "r²SCAN with spin–orbit coupling", "program": "dft", "known_error": "In our tests on 11 semiconductors with no atom heavier than tellurium, r²SCAN's split-off energies were typically 5% under the measured ones (in Carrier and Wei, arXiv:cond-mat/0403409), while its gaps are usually too narrow, and its spin splittings have had only one test against measurement (Sakano et al., arXiv:1205.3005)."}, "notes": ["The bands, and so the gap, were made self-consistent with spin–orbit coupling, with no atom moved.", "The crystal has an inversion, which with time reversal keeps every level twofold, so no band's spins are split.", "Coordinates of k are in the reciprocal axes of the conventional cell.", "The remaining notes are on the crystal's structure and ground state.", "The gap in r²SCAN+rVV10 is typically 20 to 30% too narrow, by our tests."], "values": {"r²SCAN_gap_without_the_coupling_eV": 1.46, "r²SCAN_gap_with_the_coupling_eV": 1.46, "valence_top_at": "zone-boundary point k = (0, 0, 0.5)", "conduction_bottom_at": "Γ", "valence_spin_splitting_meV": 0, "valence_spin_splitting_coefficient_α_eV_Å": 0, "conduction_spin_splitting_meV": 0, "conduction_spin_splitting_coefficient_α_eV_Å": 0}, "structure": {"cell": {"a": 11.372, "b": 8.286, "c": 5.634}, "sites": [["Rb", "8d", 0.1239, -0.0013, 0.2343], ["P", "4c", 0.1255, 0.25, 0.7343], ["H", "4c", 0.2139, 0.25, 0.9178]], "relaxed_in": "r²SCAN+rVV10", "starting_structure": "a guess, made by putting other elements into another crystal's structure, and relaxing or resizing it with learned potentials"}, "ground_state": {"method": "r²SCAN+rVV10", "program": "dft", "energy_above_hull_meV_per_atom": 0, "magnetic_order": "none"}, "notes_on_the_results": {"notes": ["Without the coupling, neither edge is a threefold level that lies clear of the other bands, so no split-off energy is given."]}, "run_times": {"this_property": ["r²SCAN single point, 2 runs (16 atoms): 10 s (16 k-points) and 20 s (80 k-points) on 4 vCPUs (Intel Xeon).", "r²SCAN single point with band energies (16 atoms, 16 k-points, bands at 43 k-points): 10 s on 16 vCPUs (Intel Xeon).", "r²SCAN single point with band energies (16 atoms, 16 k-points, bands at 9 k-points): 12 s on 4 vCPUs (Intel Xeon).", "r²SCAN+SOC single point with band energies (16 atoms, 16 k-points, with a search for the band edges over many further k-points): 27 s on 16 vCPUs (Intel Xeon).", "Together these used 13 vCPU-minutes."]}}